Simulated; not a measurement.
{"formula": "Y2MgVO6", "space_group": "P2_1/c", "property": "band gap and magnetic moments under pressure", "method": {"name": "r²SCAN+U (U = 1 eV on V), from cells of slightly less and more volume with the shape and atoms relaxed, at 0 K", "program": "dft", "known_error": "In our tests of r²SCAN on nine mostly stiff crystals without moments, the gap's dE/d ln V was on average 1.0 eV from the measured one and its dE/dP 7 meV per GPa, though a soft crystal's error per GPa can be many times that, and those tests say nothing of a magnet's slopes."}, "notes": ["The remaining notes are on the crystal's structure and ground state.", "r²SCAN+U can choose the wrong magnetic order, or give one to a crystal that really has none.", "A U can give moments to a compound with one d electron that really has none, as it does the metal SrVO₃, and VO₂, whose ions really pair."], "caution": "Some of these results are doubtful; see the notes after them.", "values": {"gap_slope_with_pressure_meV_per_GPa": -2.2, "gap_slope_with_log_volume_eV": 0.39, "least_direct_gap_slope_with_log_volume_eV": 0.29, "log_moment_slope_with_log_volume": 0.4, "hydrostatic_bulk_modulus_GPa": 180}, "structure": {"cell": {"a": 5.282, "b": 5.609, "c": 9.129, "beta": 124.96}, "sites": [["Y", "4e", 0.2265, 0.0688, 0.7482], ["Mg", "2a", 0, 0, 0], ["V", "2d", 0.5, 0, 0.5], ["O", "4e", 0.1455, 0.1906, 0.4463], ["O", "4e", 0.2529, 0.7036, 0.4398], ["O", "4e", 0.3708, 0.0366, 0.2623]], "relaxed_in": "r²SCAN+U (U = 1 eV on V)", "starting_structure": "a calculated one from the Alexandria database"}, "ground_state": {"method": "r²SCAN+U", "program": "dft", "energy_above_hull_meV_per_atom": 5, "band_gap_eV": 1.35, "magnetic_order": "antiferromagnetic"}, "notes_on_the_results": {"notes": ["With 2% less and more volume (steps of 0.02 in ln V), and the shape and atoms relaxed, in the same magnetic order, the pressure changes by +3.76 and −3.42 GPa, which is a bulk modulus of 180 GPa. Each 1% of volume changes a by 0.34%, b by 0.28% and c by 0.33%, and the angles too.", "The r²SCAN+U gap changes by −6 meV when squeezed and by +10 meV when stretched, so dE/d ln V is 0.39 eV and dE/dP is −2.2 meV per GPa.", "The least direct gap changes by −4 meV when squeezed and by +8 meV when stretched, so its dE/d ln V is 0.29 eV and its dE/dP is −1.6 meV per GPa. The two sides differ, so that slope is rough.", "The integral of the spin density's size, which is 0.12 μB per atom, changes by −0.80% when squeezed and by +0.79% when stretched, so d ln m/d ln V is 0.40.", "A slope of under 1 eV in the volume is within the method's error, so even its sign is unsure."]}, "run_times": {"this_property": ["r²SCAN+U relaxation in a fixed cell, 9 runs (40 atoms, 96 k-points, spin-polarised): from 3.0 min (2 steps) to 6.8 min (6 steps) on 16 vCPUs (AMD EPYC), summing to 49 min.", "r²SCAN+U single point with band energies, 3 runs (40 atoms, 96 k-points, bands at 38 k-points, spin-polarised): 1.9 to 2.5 min each on 16 vCPUs (AMD EPYC), summing to 6.7 min.", "Together these used 15 vCPU-hours."]}}